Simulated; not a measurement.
{"material": "amorphous SiO₂/largely crystalline HfO₂ with an oxide layer of 50% Ce and 50% Nb", "family": "dipole layers between amorphous silica and largely crystalline hafnia", "design": {"dopant": "Nb", "codopant": "Ce", "share": 50}, "added_cations_1e14_per_cm2": {"Ce": 3.63, "Nb": 3.63}, "method": "Learned potentials made this structure. NEP89 quenched the two films, and PET-MAD relaxed them, and then, with every mass set to 25 u, melted the middle of the stack at 5000 K, held it at 3200 K for 4.5 ps, cooled it to 1400 K in 9 ps and then to 100 K, and relaxed it. r²SCAN at 500 eV (PAW, Γ point, dipole correction) then relaxed it for up to 12 steps, towards 0.12 eV/Å. Atoms tagged 0 stayed where the potentials put them, and those tagged 2 moved as one body. The undoped stacks' and crystalline oxides' values were calculated beforehand in the DFT code, with the same PAW files. A threshold shift is the vacuum step of a blank, which is the same stack with a layer of HfO₂, less this stack's.", "check_against_measurements": "This method missed its check: for six elements, differences between mean shifts were 0.32 V off, where 0.25 was allowed and predicting no change gives 0.44. That supports a large change's direction, and not its size. The other quantities are unchecked. No measured shift was compared for Ce. No measured shift was compared for Nb.", "limits": "There is no silicon channel, gate metal or fixed charge, and the layer was put at the interface by hand. The potentials have no explicit long-range electrostatics. PET-MAD's energies favour large dipoles more than r²SCAN's do, so it probably exaggerates differences between layers. The slab's free faces can set its gap. The melt's height is fixed by an assumed volume for each oxide, which the added thickness mostly repeats.", "note": "This is one small glass. Its step scatters from glass to glass by 0.6 to 1.2 V, depending on the layer, so only the mean of many is a prediction. A state's shares are as the DFT code divides it among the atoms, and another division would give other shares.", "zero_of_the_shifts": "The blank only adds HfO₂ to HfO₂, which should shift nothing, yet its vacuum step lies 0.26 ± 0.05 V from that of the stack with no layer, for an unknown cause. So the zero of these shifts is unsure by about that much, and those from the blank were mostly more negative than the measured ones.", "threshold_shift_of_all_cells_V": {"mean": -0.477, "standard_error": 0.052, "cells": 123, "mean_from_the_stack_with_no_layer": -0.204}, "r2SCAN": {"vacuum_step_hafnia_less_silica_eV": -1.27, "slab_gap_eV": 1.778, "highest_filled_state_shares": {"O": 0.95, "Si": 0.0, "Hf": 0.03, "Nb": 0.01, "Ce": 0.01}, "lowest_empty_state_shares": {"O": 0.04, "Si": 0.0, "Hf": 0.0, "Nb": 0.0, "Ce": 0.95}, "threshold_shift_V": -0.23, "largest_force_left_eV_per_angstrom": 0.117, "dopants": {"Ce": {"effective_coordination_number": 5.23, "oxygen_bond_angstrom": 2.25, "share_of_its_oxygens_on_Si": 0.21, "share_of_its_oxygens_on_Hf": 0.37}, "Nb": {"effective_coordination_number": 4.62, "oxygen_bond_angstrom": 1.922, "share_of_its_oxygens_on_Si": 0.05, "share_of_its_oxygens_on_Hf": 0.53}}, "Si_O_Si_bridges": 46, "oxygens_on_one_Si": 4, "O_O_bonds": 0}, "structure_from_the_learned_potentials": {"cell_angstrom": [10.5, 10.5, 30.0], "elements": "O Si O O O O Si O O O Si O O O Si O O Si O Si O Si O O O Si O Si Si O Si Si O O O O Si O O O O O Si O O O O O Si Si Si Si O O O O O O O O Si O O Si Si Si O O Si O Si O O Hf O Hf Hf Hf Hf O Hf O Hf Hf O O Hf O Hf O Hf O Hf O O Hf O O O Hf O Hf O O O O O O O O O O Hf O O O O O O O O O O O Hf Hf Hf O Hf O O Hf O O O O Hf O Hf O Hf O O O O Nb O Ce Ce O O O O Nb Ce Nb O Nb O O O O O O O O O O Ce O", "tags": "01010000100110100100010101110100001000111101111011010101101111101001001111221122122112121211222211111221222112212122211112221221111212111222212111111111111111111111111111", "positions_angstrom": [[2.121, 7.28, 5.424], [6.818, 9.21, 9.921], [10.264, 1.556, 8.159], [6.478, 7.363, 15.578], [2.691, 8.242, 7.913], [8.355, 8.876, 6.978], [4.831, 10.38, 6.307], [0.05, 10.174, 6.198], [7.118, 1.59, 12.219], [6.27, 8.581, 8.546], [0.687, 0.964, 6.935], [10.282, 8.262, 11.95], [1.277, 2.225, 10.15], [10.127, 7.461, 5.795], [0.819, 7.099, 11.52], [0.096, 8.623, 8.21], [5.405, 4.219, 6.573], [5.087, 5.779, 10.41], [1.073, 3.748, 7.763], [0.381, 2.865, 8.918], [3.674, 9.359, 5.729], [9.789, 4.325, 11.297], [3.021, 3.514, 5.9], [5.939, 1.883, 18.712], [0.8, 4.905, 5.44], [4.811, 4.458, 13.092], [6.254, 5.237, 13.442], [5.787, 1.488, 13.136], [0.868, 6.426, 6.007], [4.529, 4.633, 11.47], [1.425, 3.586, 6.188], [3.498, 0.993, 8.53], [4.831, 1.484, 5.833], [4.603, 10.494, 7.9], [7.537, 0.176, 10.019], [6.742, 6.724, 6.816], [9.913, 8.779, 6.748], [4.023, 2.496, 8.132], [3.58, 0.75, 10.111], [1.324, 1.015, 12.711], [7.98, 8.221, 10.498], [8.325, 4.502, 11.955], [6.857, 8.356, 7.06], [4.112, 7.012, 10.77], [3.033, 9.197, 11.629], [9.797, 3.802, 9.737], [6.579, 6.073, 10.938], [1.055, 6.288, 7.626], [3.487, 7.708, 12.122], [7.333, 5.729, 12.316], [1.317, 7.613, 8.516], [8.667, 8.313, 11.973], [0.813, 2.128, 5.785], [8.097, 7.062, 12.841], [2.126, 0.716, 7.678], [8.248, 9.793, 12.491], [5.123, 2.907, 13.286], [6.137, 9.443, 6.064], [9.622, 1.159, 11.224], [1.436, 7.374, 10.064], [4.175, 10.244, 11.223], [0.135, 3.306, 12.217], [3.76, 4.842, 14.246], [5.452, 5.758, 7.187], [8.154, 0.591, 11.48], [3.242, 7.932, 6.395], [4.287, 6.706, 6.58], [5.483, 9.392, 10.8], [4.372, 2.923, 6.589], [5.309, 5.519, 8.793], [0.552, 1.857, 11.599], [6.09, 0.893, 14.611], [0.861, 4.611, 20.731], [7.942, 6.004, 19.355], [2.573, 3.446, 22.555], [4.324, 4.86, 23.041], [4.344, 5.911, 19.203], [9.706, 3.223, 20.39], [4.323, 10.107, 23.055], [6.078, 5.972, 22.761], [6.114, 8.452, 20.451], [9.572, 3.442, 22.559], [0.823, 4.857, 23.041], [2.74, 8.486, 20.543], [4.354, 4.628, 20.807], [2.573, 0.72, 22.759], [9.402, 8.721, 20.404], [4.322, 8.733, 24.526], [0.972, 0.612, 19.122], [7.819, 3.484, 24.514], [4.319, 0.672, 19.175], [6.286, 4.61, 18.859], [9.574, 2.191, 24.143], [2.573, 8.694, 22.571], [4.32, 3.488, 24.512], [0.824, 10.105, 23.055], [2.424, 6.888, 19.381], [7.817, 7.363, 20.836], [8.14, 6.43, 17.324], [0.847, 5.716, 18.652], [4.221, 9.903, 20.917], [7.825, 4.858, 23.044], [0.823, 6.292, 24.572], [7.701, 9.892, 20.969], [4.324, 1.049, 24.571], [6.07, 3.447, 22.557], [6.071, 8.695, 22.571], [9.471, 4.57, 18.819], [7.88, 4.584, 20.922], [0.824, 1.048, 24.573], [0.826, 3.486, 24.512], [6.611, 9.735, 16.425], [2.574, 7.439, 24.15], [0.888, 2.009, 20.725], [7.829, 6.291, 24.575], [9.573, 0.714, 22.764], [6.076, 0.72, 22.761], [10.018, 6.993, 19.553], [8.239, 8.86, 18.534], [3.927, 8.208, 16.989], [0.902, 9.522, 20.811], [9.575, 5.97, 22.757], [9.572, 8.691, 22.57], [4.323, 6.293, 24.57], [6.159, 3.242, 20.344], [7.822, 10.105, 23.057], [6.074, 2.196, 24.142], [9.293, 8.839, 15.701], [2.595, 3.226, 20.383], [7.931, 2.113, 20.31], [9.611, 0.053, 19.472], [2.574, 2.196, 24.14], [4.418, 7.34, 20.769], [2.572, 5.972, 22.756], [5.415, 3.173, 16.193], [0.986, 10.395, 17.136], [7.672, 0.491, 19.039], [7.824, 1.046, 24.576], [9.575, 7.438, 24.15], [0.824, 8.733, 24.526], [6.075, 7.441, 24.152], [5.93, 9.899, 19.072], [7.819, 8.732, 24.528], [2.656, 9.673, 18.854], [10.159, 2.122, 15.514], [7.934, 8.34, 16.678], [4.477, 7.839, 13.386], [4.923, 8.936, 15.228], [6.469, 5.273, 16.344], [10.249, 2.253, 18.479], [4.631, 0.518, 12.56], [1.125, 7.234, 17.175], [4.493, 0.599, 17.013], [2.129, 8.761, 17.006], [3.099, 3.984, 16.204], [6.076, 1.442, 16.502], [4.383, 2.124, 20.648], [9.756, 3.245, 16.899], [10.483, 5.754, 11.394], [6.081, 7.039, 18.947], [8.189, 3.992, 16.22], [2.078, 6.978, 12.516], [0.719, 4.482, 16.85], [2.491, 2.174, 15.433], [2.623, 1.828, 18.834], [2.465, 9.351, 15.218], [4.4, 5.535, 17.095], [7.874, 1.395, 17.199], [1.146, 0.686, 14.868], [2.656, 4.479, 18.728]]}, "structure_after_r2SCAN": {"cell_angstrom": [10.5, 10.5, 30.0], "elements": "O Si O O O O Si O O O Si O O O Si O O Si O Si O Si O O O Si O Si Si O Si Si O O O O Si O O O O O Si O O O O O Si Si Si Si O O O O O O O O Si O O Si Si Si O O Si O Si O O Hf O Hf Hf Hf Hf O Hf O Hf Hf O O Hf O Hf O Hf O Hf O O Hf O O O Hf O Hf O O O O O O O O O O Hf O O O O O O O O O O O Hf Hf Hf O Hf O O Hf O O O O Hf O Hf O Hf O O O O Nb O Ce Ce O O O O Nb Ce Nb O Nb O O O O O O O O O O Ce O", "tags": "01010000100110100100010101110100001000111101111011010101101111101001001111221122122112121211222211111221222112212122211112221221111212111222212111111111111111111111111111", "positions_angstrom": [[2.121, 7.28, 5.424], [6.91, 9.193, 9.872], [10.264, 1.556, 8.159], [6.92, 7.492, 15.276], [2.691, 8.242, 7.913], [8.355, 8.876, 6.978], [4.831, 10.38, 6.307], [0.05, 10.174, 6.198], [7.191, 1.626, 11.882], [6.27, 8.581, 8.546], [0.687, 0.964, 6.935], [10.359, 8.25, 11.924], [1.358, 2.259, 10.094], [10.127, 7.461, 5.795], [0.912, 7.081, 11.533], [0.096, 8.623, 8.21], [5.405, 4.219, 6.573], [5.142, 5.796, 10.38], [1.073, 3.748, 7.763], [0.381, 2.865, 8.918], [3.674, 9.359, 5.729], [9.878, 4.305, 11.329], [3.021, 3.514, 5.9], [6.439, 1.886, 18.322], [0.8, 4.905, 5.44], [4.897, 4.432, 12.988], [6.316, 5.249, 13.382], [5.974, 1.507, 12.937], [0.868, 6.426, 6.007], [4.583, 4.629, 11.395], [1.425, 3.586, 6.188], [3.498, 0.993, 8.53], [4.831, 1.484, 5.833], [4.603, 10.494, 7.9], [7.715, 0.109, 9.837], [6.742, 6.724, 6.816], [9.913, 8.779, 6.748], [4.023, 2.496, 8.132], [3.634, 0.751, 10.114], [1.509, 0.956, 12.557], [8.057, 8.173, 10.435], [8.415, 4.51, 11.979], [6.857, 8.356, 7.06], [4.191, 7.038, 10.739], [3.15, 9.204, 11.643], [9.827, 3.8, 9.765], [6.649, 6.051, 10.888], [1.055, 6.288, 7.626], [3.603, 7.713, 12.113], [7.411, 5.738, 12.26], [1.317, 7.613, 8.516], [8.748, 8.313, 11.904], [0.813, 2.128, 5.785], [8.171, 7.072, 12.783], [2.126, 0.716, 7.678], [8.298, 9.809, 12.364], [5.284, 2.9, 13.146], [6.137, 9.443, 6.064], [9.759, 1.112, 11.132], [1.473, 7.351, 10.057], [4.274, 10.254, 11.206], [0.205, 3.241, 12.212], [3.792, 4.747, 14.094], [5.452, 5.758, 7.187], [8.274, 0.576, 11.298], [3.242, 7.932, 6.395], [4.287, 6.706, 6.58], [5.618, 9.453, 10.795], [4.372, 2.923, 6.589], [5.309, 5.519, 8.793], [0.665, 1.835, 11.535], [6.532, 0.928, 14.331], [1.343, 4.612, 20.327], [8.446, 6.008, 18.947], [3.081, 3.449, 22.153], [4.831, 4.863, 22.639], [4.809, 5.936, 18.802], [10.2, 3.217, 19.998], [4.831, 10.11, 22.652], [6.585, 5.975, 22.358], [6.611, 8.443, 20.063], [10.08, 3.445, 22.157], [1.331, 4.86, 22.639], [3.243, 8.5, 20.152], [4.854, 4.637, 20.394], [3.081, 0.723, 22.356], [9.917, 8.71, 20.018], [4.83, 8.736, 24.124], [1.464, 0.622, 18.771], [8.327, 3.488, 24.111], [4.818, 0.664, 18.798], [6.797, 4.599, 18.44], [10.082, 2.194, 23.741], [3.08, 8.697, 22.169], [4.828, 3.491, 24.11], [1.332, 10.109, 22.652], [2.886, 6.974, 18.886], [8.322, 7.371, 20.417], [8.635, 6.492, 16.914], [1.3, 5.678, 18.224], [4.73, 9.898, 20.526], [8.333, 4.861, 22.642], [1.331, 6.295, 24.17], [8.199, 9.879, 20.569], [4.832, 1.052, 24.169], [6.578, 3.451, 22.155], [6.579, 8.698, 22.169], [9.923, 4.551, 18.41], [8.375, 4.595, 20.519], [1.332, 1.051, 24.17], [1.334, 3.489, 24.109], [7.197, 9.853, 16.127], [3.081, 7.442, 23.748], [1.405, 2.009, 20.362], [8.337, 6.295, 24.172], [10.081, 0.718, 22.361], [6.583, 0.723, 22.358], [10.506, 6.986, 19.132], [8.8, 8.907, 18.117], [4.441, 8.188, 16.743], [1.411, 9.51, 20.424], [10.082, 5.973, 22.354], [10.079, 8.694, 22.167], [4.831, 6.296, 24.168], [6.661, 3.26, 19.95], [8.33, 10.108, 22.654], [6.582, 2.199, 23.739], [9.807, 8.92, 15.237], [3.089, 3.223, 20.003], [8.419, 2.121, 19.939], [10.112, 0.082, 19.177], [3.082, 2.199, 23.738], [4.894, 7.337, 20.357], [3.08, 5.975, 22.354], [5.852, 3.175, 15.849], [1.35, 10.182, 16.88], [8.199, 0.488, 18.679], [8.332, 1.05, 24.174], [10.083, 7.441, 23.748], [1.331, 8.736, 24.124], [6.583, 7.444, 23.75], [6.448, 9.907, 18.704], [8.326, 8.735, 24.125], [3.175, 9.716, 18.494], [10.514, 2.064, 15.145], [8.476, 8.398, 16.278], [4.69, 7.802, 13.295], [5.377, 9.036, 14.997], [6.855, 5.352, 16.021], [10.748, 2.242, 18.126], [4.758, 0.504, 12.559], [1.579, 7.083, 16.699], [5.01, 0.598, 16.653], [2.603, 8.612, 16.76], [3.447, 3.728, 16.012], [6.6, 1.511, 16.208], [4.879, 2.128, 20.251], [10.098, 3.175, 16.524], [10.617, 5.708, 11.462], [6.574, 7.026, 18.545], [8.598, 4.039, 15.838], [2.185, 7.011, 12.521], [1.17, 4.335, 16.499], [2.774, 1.931, 15.255], [3.122, 1.858, 18.414], [2.906, 9.278, 15.01], [4.842, 5.481, 16.736], [8.444, 1.555, 16.888], [1.378, 0.436, 14.67], [3.116, 4.5, 18.364]]}, "run_times": ["melt and quench of 2 cells with the learned potential PET-MAD, 64 runs (170 atoms): 2,594 to 6,460 s each on 4 vCPUs (AMD EPYC, Intel Xeon).", "r²SCAN relaxation, 128 runs (170 atoms): 470 to 13,228 s each on 16 vCPUs (AMD EPYC, Intel Xeon).", "HSE06 single point, 4 runs (170 atoms): 803 to 1,091 s each on 16 vCPUs (AMD EPYC)."]}